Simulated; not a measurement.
{"formula": "C18H24F12N8NiP2", "space_group": "P-1", "property": "relaxed structure and formation energy", "method": {"name": "r²SCAN+rVV10", "program": "dft", "known_error": "On molecular and organic crystals with hydrogen in our tests, none with a Hubbard U, it put 14 formation energies 0.1 eV per atom below their measured enthalpies, and made volumes 5% too small, on average. Its competing phases and elements may have used any of our builds. Put on one zero, their energies agreed within 0.13 meV per atom in nine of ten, but about one magnetic run in fifty ended in another state."}, "notes": ["The hull is built from a list of measured and predicted phases of these elements, in the same method. Most of those were relaxed by a learned potential and then loosely by DFT, which in a few left the potential's cell as it was.", "In our tests the cohesive energies of 22 transition metals missed by 0.4 eV per atom on average, and a compound carries its elements' errors in proportion.", "The formation energy leaves out zero-point energy, which matters with so much hydrogen.", "The cohesive energy is relative to free atoms, and not to free molecules.", "An organic compound can lie far above the hull and still keep, since its bonds change only over high barriers.", "The groups are judged by their atoms' distances, and leave out bonds to metals.", "A label such as C1 counts that element's sites, in the structure's order.", "Our list of phases has no other structure of this formula, so none was compared.", "In a crystal of molecules, the gap in r²SCAN+rVV10 was typically 35 to 45% narrower than by G₀W₀ in our tests."], "values": {"formation_energy_eV_per_atom": -0.685, "energy_above_hull_meV_per_atom": 205, "cohesive_energy_eV_per_atom": 4.62, "band_gap_eV": 2.89, "gap_is_direct": false, "least_direct_gap_eV": 2.91, "density_g_per_cm3": 1.92, "volume_Å3_per_atom": 9.32, "magnetic_order": "none", "covalent_groups_of_non_metals_per_formula_unit": {"C9H12N4": 2, "PF6": 2}, "dimensions_of_bonding": 0, "is_polar": false, "nearest_neighbours_Å": {"C–H": 1.08, "C–N": 1.35, "P–F": 1.6, "Ni–C": 1.88}, "neighbours": {"Ni": "4 C at 1.88 Å [NiC₄ square, angles 87 to 93°]", "C1 and C6": "2 N at 1.35 to 1.36 Å (104° apart) and 1 Ni at 1.88 Å", "C2": "2 H at 1.09 Å (111° apart) and 2 N at 1.45 Å (N–C–N 108°)", "C3 and C8": "3 H at 1.08 to 1.09 Å and 1 N at 1.45 to 1.46 Å", "C4, C5, C7 and C9": "1 H at 1.08 Å, 1 C at 1.35 to 1.36 Å and 1 N at 1.38 Å (C–C–N 106 to 107°)", "P": "6 F (1 at 1.60, 4 at 1.62 and 1 at 1.63 Å)", "N1, N2, N3 and N4": "3 C at 1.35 to 1.46 Å", "H1, H2, H3, H4, H5, H6, H7, H8, H9, H10, H11 and H12": "1 C at 1.08 to 1.09 Å", "F1, F2, F3, F4, F5 and F6": "1 P at 1.60 to 1.63 Å"}, "lowest_mixture_of_other_formulas": [{"formula": "NH4F", "space_group": "P-43m", "share_of_atoms": 0.369, "formation_energy_eV_per_atom": -0.962, "structure_is_from": "our own calculations"}, {"formula": "C", "share_of_atoms": 0.277}, {"formula": "PNH3F5", "space_group": "P2_1/c", "share_of_atoms": 0.154, "formation_energy_eV_per_atom": -1.989, "structure_is_from": "the Materials Project"}, {"formula": "NH4NiF3", "space_group": "I4/mcm", "share_of_atoms": 0.139, "formation_energy_eV_per_atom": -1.419, "structure_is_from": "our own calculations"}, {"formula": "PN2H", "space_group": "P2_12_12_1", "share_of_atoms": 0.061, "formation_energy_eV_per_atom": -0.521, "structure_is_from": "the Materials Project"}], "energy_above_that_mixture_meV_per_atom": 205}, "structure": {"cell": {"a": 7.268, "b": 9.594, "c": 10.324, "alpha": 64.58, "beta": 69.71, "gamma": 75.93}, "sites": [["Ni", "1a", 0, 0, 0], ["C", "2i", 0.0567, 0.8148, 0.1539], ["C", "2i", 0.0582, 0.9541, 0.3049], ["C", "2i", 0.0927, 0.6011, 0.0653], ["C", "2i", 0.1223, 0.6644, 0.3757], ["C", "2i", 0.1338, 0.5701, 0.3055], ["C", "2i", 0.1772, 0.0859, 0.0332], ["C", "2i", 0.3198, 0.1381, 0.1685], ["C", "2i", 0.3782, 0.2374, 0.7789], ["C", "2i", 0.4078, 0.214, 0.0219], ["P", "2i", 0.4003, 0.7307, 0.6385], ["N", "2i", 0.0754, 0.8127, 0.2811], ["N", "2i", 0.0945, 0.6636, 0.1706], ["N", "2i", 0.1803, 0.0607, 0.1723], ["N", "2i", 0.3198, 0.18, 0.9412], ["H", "2i", 0.0454, 0.4484, 0.8984], ["H", "2i", 0.0951, 0.9951, 0.6752], ["H", "2i", 0.1132, 0.9272, 0.3994], ["H", "2i", 0.1107, 0.6925, 0.9552], ["H", "2i", 0.1489, 0.6407, 0.4799], ["H", "2i", 0.1742, 0.447, 0.3364], ["H", "2i", 0.2152, 0.5098, 0.0617], ["H", "2i", 0.3008, 0.3517, 0.7313], ["H", "2i", 0.349, 0.1553, 0.7434], ["H", "2i", 0.3457, 0.1304, 0.2679], ["H", "2i", 0.4648, 0.7511, 0.2616], ["H", "2i", 0.4748, 0.7127, 0.032], ["F", "2i", 0.1695, 0.7, 0.6934], ["F", "2i", 0.3439, 0.839, 0.7348], ["F", "2i", 0.3572, 0.8816, 0.4961], ["F", "2i", 0.3715, 0.2358, 0.4173], ["F", "2i", 0.4406, 0.5814, 0.7825], ["F", "2i", 0.4548, 0.6226, 0.5445]], "relaxed_in": "r²SCAN+rVV10", "before_relaxation": {"source": "a measured one from the Crystallography Open Database", "space_group": "P-1", "cell": {"a": 7.507, "b": 9.79, "c": 10.442, "alpha": 63.75, "beta": 71.02, "gamma": 75.95}, "sites": [["Ni", "1a", 0, 0, 0], ["C", "2i", 0.0651, 0.8178, 0.1566], ["C", "2i", 0.0665, 0.9655, 0.2951], ["C", "2i", 0.1064, 0.6008, 0.0781], ["C", "2i", 0.1337, 0.6757, 0.3789], ["C", "2i", 0.1455, 0.5793, 0.3157], ["C", "2i", 0.1767, 0.0894, 0.0261], ["C", "2i", 0.3228, 0.144, 0.1544], ["C", "2i", 0.3677, 0.2329, 0.7723], ["C", "2i", 0.4034, 0.2149, 0.0104], ["P", "2i", 0.4003, 0.7274, 0.6487], ["N", "2i", 0.0846, 0.821, 0.2801], ["N", "2i", 0.1046, 0.6671, 0.18], ["N", "2i", 0.1839, 0.0678, 0.1618], ["N", "2i", 0.3137, 0.1805, 0.9323], ["H", "2i", 0.0068, 0.4474, 0.8882], ["H", "2i", 0.0649, 0.9892, 0.6921], ["H", "2i", 0.108, 0.9478, 0.3805], ["H", "2i", 0.1118, 0.6804, 0.9814], ["H", "2i", 0.1542, 0.65, 0.4704], ["H", "2i", 0.1755, 0.4734, 0.3557], ["H", "2i", 0.2154, 0.5259, 0.0744], ["H", "2i", 0.3003, 0.3321, 0.7298], ["H", "2i", 0.3366, 0.1616, 0.745], ["H", "2i", 0.3537, 0.1455, 0.2331], ["H", "2i", 0.4984, 0.7603, 0.2633], ["H", "2i", 0.4987, 0.724, 0.0301], ["F", "2i", 0.1831, 0.6899, 0.7074], ["F", "2i", 0.3453, 0.8382, 0.7358], ["F", "2i", 0.3477, 0.8694, 0.5067], ["F", "2i", 0.3842, 0.2337, 0.4102], ["F", "2i", 0.4508, 0.5864, 0.7918], ["F", "2i", 0.454, 0.6165, 0.5631]]}}, "measured": ["Measured at an unlisted temperature: a = 7.507 Å, b = 9.790 Å, c = 10.442 Å, α = 63.75°, β = 71.02° and γ = 75.95° (Reineke et al., Inorganic chemistry, 2015; COD 4342652). The relaxed volume is 6.2% smaller. In the measured cell, the relaxed fractional coordinates put every atom but H within 0.22 Å of its measured place, and every H within 0.40 Å. A measured place of H is often rough, above all where it was found with X-rays, which hardly see H and put it too near the atom that it is bonded to."], "notes_on_the_results": {"notes": ["DFT reaches this structure both by itself and after a learned potential has taken the relaxation's first steps. No distortion of lower symmetry was looked for, except any that an order of spins or orbitals brings, so the crystal may be unstable against one.", "Its volume ends 6% smaller than in the measured structure from which it began. The calculation leaves out thermal and zero-point expansion.", "The strongest bonds, judged by their lengths, form separate NiC₁₈N₈H₂₄ and PF₆ groups, and the shortest contact between those is H–F at 2.13 Å. Between atoms other than H it is F–F at 2.74 Å.", "The formation energy is relative to ferromagnetic fcc Ni, graphite, black P (measured enthalpies usually start from red P or else from white P, which lies higher), N₂ molecules, H₂ molecules and F₂ molecules.", "The NH₄F in the mixture lies 11 meV per atom below a measured form, which is in space group P6_3mc (COD 2107259).", "No moments survive from a start with parallel spins.", "The band gap is indirect, from the zone-boundary point k = (0, 0.5, 0) to the zone-boundary point k = (0.5, 0.5, 0). The least direct gap lies at the zone-boundary point k = (0.5, 0.5, 0). Here k is in the reciprocal axes of the conventional cell."]}, "run_times": {"relaxation_and_ground_state": ["The learned potential PET-OMat, first guess at the structure, which DFT may not use (65 atoms): 33 s on 4 vCPUs (Intel Xeon).", "r²SCAN+rVV10 single point, 2 runs (65 atoms, spin-polarised): 25 s (18 k-points) and 26 s (3×3×3 k-mesh) on 16 vCPUs (Intel Xeon).", "r²SCAN+rVV10 relaxation, 5 runs (65 atoms): from 10 s (24 k-points, 2 steps) to 53 s (18 k-points, 16 steps) on 16 vCPUs, summing to 2.5 min.", "r²SCAN+rVV10 single point with band energies, 2 runs (65 atoms, 24 k-points): 27 s (bands at 21 k-points) and 34 s (bands at 53 k-points) on 16 vCPUs (Intel Xeon).", "Together these used 71 vCPU-minutes."]}}